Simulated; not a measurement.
{"title": "The residual resistivity of TiAl (L10) with Cl on sites of Al, 5.9 for each 100 of all its sites, which is 12% of its Al sites", "composition, at.%": {"Ti": 50.0, "Al": 44.1, "Cl": 5.9}, "the perfect crystal": "TiAl (L10), P4/mmm (123)", "series": ["The residual resistivity of TiAl (L10) with Cl on sites of Al", "The residual resistivity of TiAl (L10) with defects, about 6 for each 100 of all the crystal's sites", "The residual resistivity of aluminides with Cl on sites of Al, about 6 for each 100 of all the crystal's sites"], "method": "The Kubo–Greenwood formula, summed by our own script on the levels and velocities of plane-wave PAW DFT in VASP 6.6.1, in r²SCAN, PBEsol and LDA, all on structures that PBEsol relaxed at 400 eV on 2×2×2 k-points. Each method has one self-consistent run on each cell, on 8 other inequivalent k-points, at 400 eV, with a Gaussian smearing of 0.1 eV and the PBE PAW datasets Al, Cl and Ti_pv. The runs have no spin, and no moments were tried. A periodic cell conducts perfectly by itself, so each one's conductivity, as a mean over directions, was summed with an added scattering rate η of 0.1 to 0.5 eV (a Lorentzian's half width), and fitted to 1/(ρ + aη) + cη. The result is the cells' mean ρ, and the extrapolation is our own. The atoms are at rest, so it leaves out phonons, as well as grain boundaries, surfaces, spin–orbit coupling and localisation beyond the cell.", "structures found by": "Three supercells of different shapes each had 102 Ti and 102 Al sites. In each, 12 random Al atoms were replaced by Cl. Each cell was shaken and relaxed on the learned potential PET-MAD, and PBEsol then relaxed its atoms and its cell. The disorder is frozen in, and wasn't annealed. We didn't calculate whether the crystal would hold so much, or would hold it in this form, so a real film may instead have other defects, clusters or a second phase.", "our tests": "We compared about 680 of our results with about 3 defects for each 100 sites, in PBEsol, with the dilute limit by another method and program, which they needn't match exactly. In hosts with ample carriers, about 530 defects with no spin gave a median of 0.99 times that limit, with four fifths between 0.78 and 1.22 times, and all between 0.3 and 2.5. Another 70 weak scatterers, whose limit is under 5 µΩ·cm, gave 0.8 to 2.3 times, and 34 that were run with spin 0.2 to 1.9. In semimetals and other hosts with few carriers, 46 gave 0.1 to 3.3 times. That leaves out the cases that we call unresolved and ten whose guests lay in another place, and no larger amount was compared. The functionals share these errors, so their spread is no bound on them.", "lab check": "This method narrowly passed its lab check on crystals. r²SCAN (or PBEsol, for three with moments) was off by a factor of 1.32 on average, where our limit for passing is 1.35, against the measured residual resistivities of 21 crystals with 2 to 26% of vacancies or solutes. It gave 0.6 to 1.3 times the measured value, but 3.5 times for one nitride whose perfect crystal is unstable. It put in the right order all ten pairs that differ only in amount, and whose measured values differ by over 20%. None had interstitials or exchanged atoms, and none was of NiAl, TiN, Ru, Mo, Rh or Ir.", "doubts": ["These cells have no spin, though r²SCAN gives their host or guest moments in some of our other runs. So r²SCAN's value may not be for its own lowest state.", "Some of these results are doubtful; see the notes after them."], "results": {"r²SCAN": {"the residual resistivity, in µΩ·cm": 72.8, "the same from each cell alone, µΩ·cm": [75.0, 63.8, 79.7], "the same from η of 0.2 to 0.6 eV, µΩ·cm": 77.2, "the same for the perfect crystal, which should give zero, µΩ·cm": 2.1, "states at the Fermi level, per eV and atom": 0.78, "the perfect crystal's states there": 0.75}, "PBEsol": {"the residual resistivity, in µΩ·cm": 70.3, "the same from each cell alone, µΩ·cm": [74.0, 63.0, 73.8], "the same from η of 0.2 to 0.6 eV, µΩ·cm": 75.0, "the same for the perfect crystal, which should give zero, µΩ·cm": 2.7, "states at the Fermi level, per eV and atom": 0.88, "the perfect crystal's states there": 0.89}, "LDA": {"the residual resistivity, in µΩ·cm": 70.0, "the same from each cell alone, µΩ·cm": [73.7, 62.9, 73.4], "the same from η of 0.2 to 0.6 eV, µΩ·cm": 74.8, "the same for the perfect crystal, which should give zero, µΩ·cm": 2.8, "states at the Fermi level, per eV and atom": 0.88, "the perfect crystal's states there": 0.91}}, "the methods' range, as % of their mean": 4, "the resistivity over the number of defects for each 100 of all the sites, µΩ·cm": {"r²SCAN": 12, "PBEsol": 12, "LDA": 12}, "the relaxed cells, in PBEsol": {"density, g/cm³": 3.9, "the perfect crystal's density, g/cm³": 3.94, "swelling over the perfect crystal with as many sites, % by volume (unsure by 0.5 points or more)": 2.2, "the largest principal strain of any cell against the perfect crystal, at equal volumes, % (unsure by up to 2 points)": 0.8, "rms move of the atoms from their sites, Å": 0.24, "shortest and typical distance from an atom of the first element to the nearest of the second, Å": {"Cl–Cl": [2.81, 3.61], "Cl–Al": [2.82, 2.93], "Cl–Ti": [2.24, 2.39], "Al–Al": [2.62, 2.75], "Al–Ti": [2.65, 2.78], "Ti–Ti": [2.65, 2.76]}}, "the first cell": {"vectors, Å": [[-0.003, 11.162, -8.196], [-14.018, -2.805, -4.123], [-5.62, 8.443, 12.392]], "atoms, Å": [["Al", -16.83, 13.91, -4.05], ["Al", -16.8, 5.55, -0.13], ["Al", -16.86, 5.62, 8.24], ["Al", -16.89, 8.37, -0.02], ["Al", -16.96, 8.55, 4.27], ["Al", -16.86, 11.19, -4.09], ["Al", -16.85, 11.17, 0.04], ["Al", -16.8, 11.2, 4.19], ["Al", -16.84, 13.95, 0.08], ["Al", -14.04, -0.01, -4.09], ["Al", -14.0, 11.13, -8.21], ["Al", -14.0, 2.81, -4.1], ["Al", -14.0, 2.74, -0.07], ["Al", -14.05, 2.83, 4.07], ["Al", -14.05, 5.62, -8.21], ["Al", -14.01, 5.61, -4.08], ["Al", -14.0, 5.57, -0.07], ["Al", -14.02, 16.79, 0.13], ["Al", -14.08, 8.37, -8.19], ["Al", -14.06, 8.4, -4.06], ["Al", -14.03, 8.44, -0.07], ["Al", -14.02, 8.45, 8.3], ["Al", -14.06, 11.23, -4.09], ["Al", -14.07, 11.18, 0.03], ["Al", -14.11, 11.26, 4.22], ["Al", -14.03, 13.98, 0.04], ["Al", -13.94, 13.98, 4.19], ["Al", -11.24, 0.01, -4.06], ["Al", -11.23, 11.17, -8.16], ["Al", -11.2, 2.81, -4.07], ["Al", -11.22, 2.75, -0.03], ["Al", -11.28, 2.9, 4.07], ["Al", -11.21, 5.58, -4.05], ["Al", -11.17, 5.58, -0.05], ["Al", -11.35, 5.65, 4.08], ["Al", -11.28, 5.65, 8.27], ["Al", -11.25, 8.4, -4.08], ["Al", -11.23, 8.41, -0.01], ["Al", -11.2, 8.35, 4.16], ["Al", -11.2, 8.41, 8.32], ["Al", -11.24, 11.25, -4.05], ["Al", -11.35, 11.21, -0.06], ["Al", -11.21, 14.06, 0.05], ["Al", -11.24, 14.06, 4.22], ["Al", -8.45, 11.11, -8.16], ["Al", -8.4, 2.78, -4.07], ["Al", -8.4, 2.75, 0.01], ["Al", -8.43, 13.8, -4.09], ["Al", -8.38, 5.57, -4.06], ["Al", -8.4, 5.56, -0.02], ["Al", -8.38, 8.35, -8.15], ["Al", -8.35, 8.42, -4.02], ["Al", -8.42, 8.27, -0.02], ["Al", -8.51, 8.5, 4.12], ["Al", -8.41, 8.52, 8.3], ["Al", -8.36, 11.18, 4.17], ["Al", -8.39, 11.27, 8.32], ["Al", -8.41, 14.15, -0.05], ["Al", -8.46, 13.97, 4.15], ["Al", -8.45, 16.82, 4.22], ["Al", -5.65, 11.17, -8.16], ["Al", -5.59, 2.78, -4.08], ["Al", -5.6, 2.77, 0.0], ["Al", -5.59, 2.85, 4.07], ["Al", -5.58, 5.59, -4.06], ["Al", -5.61, 5.55, 0.02], ["Al", -5.5, 5.62, 4.07], ["Al", -5.53, 5.68, 8.23], ["Al", -5.64, 8.36, -8.17], ["Al", -5.54, 8.36, -4.08], ["Al", -5.62, 8.39, 0.04], ["Al", -5.66, 8.41, 8.36], ["Al", -5.6, 11.17, -4.06], ["Al", -5.51, 11.25, -0.02], ["Al", -5.63, 11.26, 4.11], ["Al", -5.62, 11.15, 8.34], ["Al", -5.63, 14.07, 0.04], ["Al", -5.63, 14.0, 4.14], ["Al", -5.66, 16.78, 4.18], ["Al", -2.83, 0.02, 0.02], ["Al", -2.83, 2.79, 0.02], ["Al", -2.77, 2.81, 4.09], ["Al", -2.85, 5.62, -4.05], ["Al", -2.8, 5.58, 0.02], ["Al", -2.81, 5.6, 4.07], ["Al", -2.77, 8.36, -4.09], ["Al", -2.76, 8.41, 0.03], ["Al", -2.8, 11.16, -4.09], ["Al", -2.79, 11.21, 0.03], ["Al", -0.03, 11.17, -8.18], ["Cl", -16.56, 5.56, 3.35], ["Cl", -14.16, 5.77, 5.02], ["Cl", -14.13, 8.15, 3.31], ["Cl", -11.14, 5.79, -7.36], ["Cl", -11.24, 8.21, -9.01], ["Cl", -11.21, 11.25, 3.35], ["Cl", -8.45, 5.46, 3.38], ["Cl", -8.45, 16.88, 0.87], ["Cl", -8.41, 11.24, -2.07], ["Cl", -8.36, 11.21, 0.8], ["Cl", -5.55, 8.52, 4.94], ["Cl", -5.67, 13.95, 7.5], ["Ti", -15.44, 15.34, -1.83], ["Ti", -15.46, 6.96, 1.74], ["Ti", -15.48, 7.09, 6.44], ["Ti", -9.81, -1.41, -2.14], ["Ti", -15.5, 9.78, 2.05], ["Ti", -15.45, 9.86, 6.32], ["Ti", -15.47, 12.59, -2.03], ["Ti", -15.43, 12.55, 2.09], ["Ti", -9.77, 4.19, -6.07], ["Ti", -15.39, 15.33, 1.99], ["Ti", -12.61, 1.37, -2.08], ["Ti", -12.65, 1.43, 2.05], ["Ti", -12.6, 4.18, -2.06], ["Ti", -12.61, 4.19, 1.93], ["Ti", -12.61, 15.4, -1.95], ["Ti", -12.65, 7.06, -6.0], ["Ti", -12.6, 7.01, -2.05], ["Ti", -12.58, 6.97, 1.86], ["Ti", -12.58, 7.08, 6.36], ["Ti", -7.02, 9.75, -10.24], ["Ti", -12.65, 9.83, -6.04], ["Ti", -12.71, 9.82, -2.09], ["Ti", -12.7, 9.77, 2.06], ["Ti", -12.63, 9.85, 6.32], ["Ti", -7.01, 1.37, -2.05], ["Ti", -12.72, 12.65, -2.03], ["Ti", -12.69, 12.63, 2.01], ["Ti", -7.0, 4.19, -6.05], ["Ti", -12.62, 15.39, 2.12], ["Ti", -6.99, 6.96, -6.09], ["Ti", -9.81, 1.36, -2.04], ["Ti", -9.84, 12.56, -6.13], ["Ti", -9.79, 4.16, -2.03], ["Ti", -9.86, 4.14, 1.95], ["Ti", -9.86, 4.34, 6.07], ["Ti", -9.73, 7.05, -5.93], ["Ti", -9.79, 6.94, -2.11], ["Ti", -9.85, 7.0, 2.05], ["Ti", -9.85, 7.06, 6.15], ["Ti", -9.87, 18.24, 2.28], ["Ti", -9.8, 9.82, -6.01], ["Ti", -9.99, 9.64, -2.07], ["Ti", -9.86, 9.79, 1.98], ["Ti", -9.82, 9.81, 6.34], ["Ti", -4.22, 1.39, -2.06], ["Ti", -10.01, 12.85, -2.04], ["Ti", -9.82, 12.67, 1.98], ["Ti", -9.8, 12.63, 6.34], ["Ti", -9.88, 15.4, 2.22], ["Ti", -4.21, 6.96, -6.15], ["Ti", -7.01, 12.54, -6.13], ["Ti", -6.98, 4.16, -2.05], ["Ti", -6.97, 4.13, 2.0], ["Ti", -6.97, 4.34, 6.07], ["Ti", -6.96, 6.92, -2.02], ["Ti", -7.02, 6.96, 2.03], ["Ti", -7.0, 7.08, 6.23], ["Ti", -7.0, 7.1, 10.41], ["Ti", -7.01, 9.75, -6.08], ["Ti", -6.82, 9.64, -2.06], ["Ti", -6.98, 9.76, 2.08], ["Ti", -7.06, 9.88, 6.28], ["Ti", -7.05, 9.87, 10.41], ["Ti", -6.82, 12.83, -2.05], ["Ti", -6.98, 12.69, 2.09], ["Ti", -7.08, 12.58, 6.15], ["Ti", -1.4, 4.2, -1.93], ["Ti", -7.02, 15.43, 2.21], ["Ti", -7.07, 15.43, 6.15], ["Ti", -1.43, 9.77, -6.15], ["Ti", -4.21, 12.56, -6.1], ["Ti", -4.18, 4.19, -2.05], ["Ti", -4.19, 4.19, 2.05], ["Ti", -4.21, 4.22, 6.13], ["Ti", -4.19, 7.0, -1.96], ["Ti", -4.19, 6.98, 1.97], ["Ti", -4.13, 7.0, 6.19], ["Ti", -18.26, 15.35, -1.89], ["Ti", -4.21, 9.77, -6.17], ["Ti", -4.12, 9.78, -1.98], ["Ti", -4.19, 9.82, 1.95], ["Ti", -4.17, 9.84, 6.36], ["Ti", -18.28, 7.05, 6.29], ["Ti", -4.13, 12.61, -2.08], ["Ti", -4.22, 12.6, 2.11], ["Ti", -18.23, 9.74, 2.02], ["Ti", -12.61, 1.41, -6.02], ["Ti", -4.23, 15.37, 2.14], ["Ti", -18.24, 12.57, 2.03], ["Ti", -12.69, 6.91, -10.41], ["Ti", -1.42, 1.4, 2.05], ["Ti", -15.41, 1.37, -2.1], ["Ti", -15.45, 1.4, 2.03], ["Ti", -1.4, 7.01, -1.95], ["Ti", -15.39, 4.17, -2.09], ["Ti", -15.36, 4.12, 1.84], ["Ti", -15.41, 6.99, -6.14], ["Ti", -15.44, 7.01, -2.01], ["Ti", -15.42, 9.79, -6.13], ["Ti", -15.46, 9.82, -2.06], ["Ti", -12.66, -1.42, -2.13], ["Ti", -12.61, 4.22, -6.08]]}, "notes_on_the_results": {"doubts": ["In the relaxation up to 13 of a cell's atoms on sites moved by over 0.6 Å, so many of its defects may have changed their form, and the name says only how they began."]}, "run_times": ["relaxations with the learned potential PET-MAD, and not DFT, 4 runs (204 atoms): 51 to 54 s each on 4 vCPUs (AMD EPYC).", "PBEsol relaxation, in VASP, 4 runs (204 atoms): 666 to 8,316 s each on 32 vCPUs (AMD EPYC, Intel Xeon).", "r²SCAN single point with optical matrix elements, in VASP, 6 runs (204 atoms): 2,502 to 6,009 s each on 32 vCPUs (AMD EPYC, Intel Xeon).", "PBEsol single point with optical matrix elements, in VASP, 6 runs (204 atoms): 1,374 to 3,275 s each on 32 vCPUs (AMD EPYC, Intel Xeon).", "LDA single point with optical matrix elements, in VASP, 6 runs (204 atoms): 1,421 to 3,850 s each on 32 vCPUs (AMD EPYC, Intel Xeon)."]}